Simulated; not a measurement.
{"material": "amorphous SiO₂/largely crystalline HfO₂ with an oxide layer of 75% Nb and 25% Al", "family": "dipole layers between amorphous silica and largely crystalline hafnia", "design": {"dopant": "Nb", "codopant": "Al", "share": 25}, "added_cations_1e14_per_cm2": {"Al": 1.81, "Nb": 5.44}, "method": "Learned potentials made this structure. NEP89 quenched the two films, and PET-MAD relaxed them, and then, with every mass set to 25 u, melted the middle of the stack at 5000 K, held it at 3200 K for 4.5 ps, cooled it to 1400 K in 9 ps and then to 100 K, and relaxed it. r²SCAN at 500 eV (PAW, Γ point, dipole correction) then relaxed it for up to 12 steps, towards 0.12 eV/Å. Atoms tagged 0 stayed where the potentials put them, and those tagged 2 moved as one body. The undoped stacks' and crystalline oxides' values were calculated beforehand in the DFT code, with the same PAW files. A threshold shift is the vacuum step of a blank, which is the same stack with a layer of HfO₂, less this stack's.", "check_against_measurements": "This method missed its check: for six elements, differences between mean shifts were 0.32 V off, where 0.25 was allowed and predicting no change gives 0.44. That supports a large change's direction, and not its size. The other quantities are unchecked. Measured with Al alone, in other stacks: +40 mV for each 10¹⁴/cm² (Suarez-Segovia et al., IEEE Electron Device Letters), and +0.12 V for 0.56 nm of its oxide (Zheng et al., IEEE Transactions on Electron Devices, 2022). No measured shift was compared for Nb.", "limits": "There is no silicon channel, gate metal or fixed charge, and the layer was put at the interface by hand. The potentials have no explicit long-range electrostatics. PET-MAD's energies favour large dipoles more than r²SCAN's do, so it probably exaggerates differences between layers. The slab's free faces can set its gap. The melt's height is fixed by an assumed volume for each oxide, which the added thickness mostly repeats.", "note": "This is one small glass. Its step scatters from glass to glass by 0.6 to 1.2 V, depending on the layer, so only the mean of many is a prediction. A state's shares are as the DFT code divides it among the atoms, and another division would give other shares.", "zero_of_the_shifts": "The blank only adds HfO₂ to HfO₂, which should shift nothing, yet its vacuum step lies 0.26 ± 0.05 V from that of the stack with no layer, for an unknown cause. So the zero of these shifts is unsure by about that much, and those from the blank were mostly more negative than the measured ones. This layer's mean shift is negative from the blank and positive from the stack with no layer, so the calculation doesn't show which way it moves a threshold.", "threshold_shift_of_all_cells_V": {"mean": -0.023, "standard_error": 0.067, "cells": 127, "mean_from_the_stack_with_no_layer": 0.238}, "r2SCAN": {"vacuum_step_hafnia_less_silica_eV": -2.381, "slab_gap_eV": 2.914, "highest_filled_state_shares": {"O": 0.95, "Si": 0.04, "Hf": 0.0, "Nb": 0.01, "Al": 0.0}, "lowest_empty_state_shares": {"O": 0.32, "Si": 0.01, "Hf": 0.06, "Nb": 0.61, "Al": 0.0}, "threshold_shift_V": 1.086, "largest_force_left_eV_per_angstrom": 0.098, "dopants": {"Al": {"effective_coordination_number": 3.93, "oxygen_bond_angstrom": 1.76, "share_of_its_oxygens_on_Si": 0.25, "share_of_its_oxygens_on_Hf": 0.38}, "Nb": {"effective_coordination_number": 4.29, "oxygen_bond_angstrom": 1.891, "share_of_its_oxygens_on_Si": 0.36, "share_of_its_oxygens_on_Hf": 0.36}}, "Si_O_Si_bridges": 43, "oxygens_on_one_Si": 10, "O_O_bonds": 0}, "structure_from_the_learned_potentials": {"cell_angstrom": [10.5, 10.5, 29.0], "elements": "O O Si O O O O Si O O O Si O O O Si O Si Si O O O O O O O Si O Si Si O O O Si O O Si O Si O Si O O O O Si O O Si O Si O O O O Si O O Si O O Si Si O O Si Si O Si Si O O O O Hf O O O O O O O O O Hf Hf O Hf Hf O O Hf O Hf O O O Hf O Hf Hf O O O O O O Hf Hf O O O Hf Hf O O Hf O Hf O O Hf O O O Hf O O O O Hf Hf O Hf O O O Hf O O O O Hf Hf O O O O Nb O O O Nb O O O O Nb O O O Al O Nb O Nb O Nb O Al", "tags": "10001001100001100100101100100110101011111001100111110011100001001111001122121112221222121112211211212121222122111212121122221221111222112111212111111111111111111111111111", "positions_angstrom": [[6.414, 9.087, 9.684], [10.329, 9.98, 5.264], [3.38, 1.358, 5.967], [6.757, 5.049, 8.161], [0.015, 7.318, 11.589], [6.169, 8.656, 5.463], [4.841, 9.188, 7.646], [3.412, 8.564, 10.843], [4.115, 5.732, 12.555], [3.032, 5.545, 5.038], [8.821, 7.913, 5.34], [7.364, 7.682, 6.007], [7.902, 3.769, 6.192], [8.259, 7.345, 10.242], [3.59, 2.028, 10.452], [0.332, 0.782, 6.082], [10.494, 8.426, 7.372], [4.297, 2.062, 8.968], [10.331, 9.633, 8.461], [9.469, 2.91, 8.188], [8.952, 4.185, 10.402], [4.723, 3.605, 8.788], [5.234, 5.886, 10.162], [5.531, 0.992, 9.008], [10.488, 4.592, 6.484], [1.016, 7.548, 5.073], [10.14, 3.613, 9.487], [3.54, 8.05, 5.701], [9.413, 3.357, 6.627], [5.24, 6.497, 11.679], [10.313, 3.184, 13.235], [0.295, 0.471, 7.686], [0.395, 2.644, 10.539], [10.304, 8.426, 5.742], [4.664, 8.012, 11.612], [1.853, 0.997, 5.646], [1.055, 8.201, 10.867], [7.97, 4.555, 12.674], [3.418, 1.871, 12.072], [3.882, 3.193, 12.958], [0.874, 3.007, 12.046], [9.912, 2.078, 5.76], [6.963, 6.157, 5.703], [6.499, 3.654, 10.578], [0.749, 4.686, 8.948], [3.625, 4.202, 5.805], [1.872, 6.428, 7.204], [2.381, 7.489, 10.191], [7.77, 8.384, 9.13], [3.843, 9.765, 9.901], [5.842, 4.581, 9.424], [0.644, 9.369, 9.832], [3.558, 1.579, 7.574], [3.666, 2.724, 5.115], [1.79, 4.373, 12.044], [5.216, 9.906, 9.034], [2.198, 9.057, 11.951], [4.324, 0.111, 5.5], [2.386, 6.914, 5.72], [5.187, 4.408, 6.172], [7.48, 7.823, 7.606], [7.854, 3.547, 11.447], [4.714, 9.126, 6.044], [2.556, 3.998, 7.028], [9.713, 5.946, 13.705], [7.983, 1.418, 13.524], [3.07, 4.626, 13.006], [1.818, 1.742, 12.402], [6.7, 4.818, 6.549], [1.29, 4.928, 7.44], [7.976, 1.997, 11.984], [8.781, 9.653, 8.892], [6.38, 5.757, 23.897], [1.13, 8.511, 22.136], [2.923, 3.491, 18.621], [1.121, 5.783, 21.945], [9.655, 6.908, 18.977], [6.747, 0.375, 13.8], [4.619, 1.046, 15.597], [4.633, 8.513, 22.125], [4.632, 0.538, 21.94], [6.38, 0.507, 23.892], [7.996, 2.651, 14.547], [2.877, 5.758, 23.891], [9.882, 9.631, 22.434], [8.128, 1.794, 23.53], [2.843, 4.875, 20.252], [8.128, 7.043, 23.527], [1.077, 0.966, 19.822], [2.89, 1.969, 20.064], [1.847, 5.248, 17.936], [4.63, 1.796, 23.523], [4.628, 3.261, 22.134], [4.562, 0.692, 19.842], [6.471, 4.556, 20.32], [9.879, 8.196, 23.962], [7.575, 5.478, 15.181], [8.08, 0.595, 19.791], [6.377, 8.198, 23.949], [4.889, 5.994, 19.936], [4.629, 7.048, 23.518], [7.012, 6.753, 17.747], [6.377, 2.948, 23.958], [6.251, 9.816, 20.211], [1.125, 3.258, 22.134], [9.876, 5.754, 23.897], [8.135, 8.508, 22.136], [10.082, 8.799, 18.461], [9.875, 4.378, 22.427], [9.876, 2.946, 23.954], [6.565, 7.154, 20.096], [7.842, 1.798, 18.089], [8.114, 5.836, 19.695], [2.876, 4.379, 22.427], [6.107, 3.464, 16.566], [2.883, 8.197, 23.948], [2.842, 8.813, 18.342], [9.883, 0.505, 23.906], [9.63, 2.824, 17.7], [1.424, 7.76, 19.32], [2.877, 2.947, 23.954], [2.882, 9.63, 22.423], [8.135, 0.532, 21.949], [4.63, 5.783, 21.941], [9.875, 4.744, 20.269], [1.128, 1.794, 23.526], [2.884, 0.506, 23.891], [3.255, 3.624, 16.546], [1.227, 10.161, 18.232], [4.555, 9.945, 18.218], [6.408, 3.163, 18.72], [6.379, 4.379, 22.428], [8.126, 3.254, 22.134], [1.126, 7.045, 23.526], [9.978, 8.984, 16.428], [8.135, 9.456, 18.51], [8.127, 5.782, 21.945], [0.985, 5.877, 19.732], [6.348, 1.8, 20.167], [2.926, 9.868, 20.257], [1.125, 0.536, 21.945], [9.962, 9.862, 20.254], [6.386, 9.63, 22.423], [6.224, 8.608, 18.451], [1.548, 10.206, 14.584], [8.001, 4.409, 18.186], [6.235, 9.145, 16.375], [2.529, 7.492, 16.665], [6.48, 5.389, 16.538], [4.75, 5.968, 15.971], [6.653, 6.627, 12.351], [4.089, 9.014, 14.356], [8.602, 6.931, 12.244], [9.285, 0.452, 13.863], [3.974, 0.522, 12.727], [2.481, 5.2, 14.467], [9.726, 1.823, 19.73], [10.358, 10.424, 15.301], [4.595, 2.126, 18.213], [8.475, 8.367, 13.151], [9.854, 4.071, 16.134], [4.62, 2.529, 16.433], [4.822, 4.679, 18.463], [2.897, 5.718, 16.232], [4.338, 7.497, 18.794], [9.174, 4.313, 14.347], [10.163, 1.33, 16.451], [5.496, 10.05, 14.956], [1.09, 2.658, 18.415], [2.836, 9.887, 13.446]]}, "structure_after_r2SCAN": {"cell_angstrom": [10.5, 10.5, 29.0], "elements": "O O Si O O O O Si O O O Si O O O Si O Si Si O O O O O O O Si O Si Si O O O Si O O Si O Si O Si O O O O Si O O Si O Si O O O O Si O O Si O O Si Si O O Si Si O Si Si O O O O Hf O O O O O O O O O Hf Hf O Hf Hf O O Hf O Hf O O O Hf O Hf Hf O O O O O O Hf Hf O O O Hf Hf O O Hf O Hf O O Hf O O O Hf O O O O Hf Hf O Hf O O O Hf O O O O Hf Hf O O O O Nb O O O Nb O O O O Nb O O O Al O Nb O Nb O Nb O Al", "tags": "10001001100001100100101100100110101011111001100111110011100001001111001122121112221222121112211211212121222122111212121122221221111222112111212111111111111111111111111111", "positions_angstrom": [[6.436, 9.072, 9.691], [10.329, 9.98, 5.264], [3.38, 1.358, 5.967], [6.757, 5.049, 8.161], [0.107, 7.15, 11.408], [6.169, 8.656, 5.463], [4.841, 9.188, 7.646], [3.462, 8.502, 10.758], [4.307, 5.544, 12.481], [3.032, 5.545, 5.038], [8.821, 7.913, 5.34], [7.364, 7.682, 6.007], [7.902, 3.769, 6.192], [8.312, 7.324, 10.181], [3.693, 1.961, 10.436], [0.332, 0.782, 6.082], [10.494, 8.426, 7.372], [4.345, 2.046, 8.933], [10.331, 9.633, 8.461], [9.469, 2.91, 8.188], [9.043, 4.206, 10.391], [4.723, 3.605, 8.788], [5.286, 5.915, 10.104], [5.592, 0.988, 8.942], [10.488, 4.592, 6.484], [1.016, 7.548, 5.073], [10.188, 3.59, 9.455], [3.54, 8.05, 5.701], [9.413, 3.357, 6.627], [5.333, 6.465, 11.634], [10.461, 3.154, 13.074], [0.295, 0.471, 7.686], [0.434, 2.531, 10.42], [10.304, 8.426, 5.742], [4.659, 7.935, 11.602], [1.853, 0.997, 5.646], [1.115, 8.114, 10.745], [8.015, 4.522, 12.621], [3.504, 1.732, 12.031], [3.953, 3.028, 12.975], [1.002, 2.882, 11.888], [9.912, 2.078, 5.76], [6.963, 6.157, 5.703], [6.542, 3.675, 10.542], [0.781, 4.681, 8.951], [3.625, 4.202, 5.805], [1.872, 6.428, 7.204], [2.454, 7.46, 10.033], [7.791, 8.388, 9.11], [3.908, 9.763, 9.91], [5.848, 4.58, 9.4], [0.668, 9.341, 9.807], [3.558, 1.579, 7.574], [3.666, 2.724, 5.115], [1.992, 4.195, 11.792], [5.262, 9.904, 9.015], [2.223, 8.944, 11.861], [4.324, 0.111, 5.5], [2.386, 6.914, 5.72], [5.187, 4.408, 6.172], [7.48, 7.823, 7.606], [7.914, 3.543, 11.37], [4.714, 9.126, 6.044], [2.556, 3.998, 7.028], [9.866, 5.876, 13.564], [8.09, 1.352, 13.347], [3.187, 4.484, 12.843], [1.896, 1.597, 12.295], [6.7, 4.818, 6.549], [1.29, 4.928, 7.44], [8.055, 1.982, 11.834], [8.785, 9.672, 8.897], [6.357, 5.652, 23.541], [1.107, 8.406, 21.78], [2.891, 3.372, 18.281], [1.099, 5.679, 21.589], [9.634, 6.788, 18.663], [6.844, 0.326, 13.611], [4.634, 0.883, 15.37], [4.611, 8.408, 21.768], [4.61, 0.433, 21.583], [6.358, 0.402, 23.536], [8.166, 2.554, 14.409], [2.855, 5.654, 23.535], [9.86, 9.526, 22.078], [8.105, 1.689, 23.173], [2.831, 4.753, 19.914], [8.106, 6.938, 23.17], [1.071, 0.839, 19.468], [2.877, 1.858, 19.734], [1.847, 5.144, 17.625], [4.607, 1.691, 23.167], [4.606, 3.157, 21.778], [4.535, 0.585, 19.488], [6.441, 4.432, 19.964], [9.857, 8.091, 23.605], [7.7, 5.383, 15.016], [8.057, 0.476, 19.443], [6.355, 8.094, 23.592], [4.866, 5.88, 19.584], [4.607, 6.943, 23.162], [6.971, 6.619, 17.489], [6.355, 2.843, 23.602], [6.225, 9.707, 19.877], [1.103, 3.154, 21.777], [9.854, 5.649, 23.541], [8.113, 8.403, 21.78], [10.065, 8.665, 18.13], [9.852, 4.273, 22.07], [9.854, 2.841, 23.598], [6.535, 7.04, 19.803], [7.803, 1.665, 17.762], [8.074, 5.721, 19.341], [2.854, 4.274, 22.07], [6.082, 3.337, 16.208], [2.86, 8.093, 23.592], [2.824, 8.709, 17.983], [9.86, 0.401, 23.549], [9.612, 2.681, 17.395], [1.403, 7.644, 18.964], [2.854, 2.842, 23.597], [2.86, 9.526, 22.066], [8.113, 0.427, 21.592], [4.608, 5.678, 21.585], [9.845, 4.614, 19.908], [1.105, 1.69, 23.169], [2.861, 0.402, 23.534], [3.232, 3.522, 16.214], [1.205, 10.039, 17.876], [4.537, 9.832, 17.88], [6.375, 3.026, 18.37], [6.357, 4.274, 22.072], [8.103, 3.15, 21.778], [1.104, 6.94, 23.169], [9.938, 8.793, 16.113], [8.119, 9.322, 18.209], [8.104, 5.677, 21.588], [0.954, 5.769, 19.384], [6.314, 1.684, 19.831], [2.889, 9.764, 19.908], [1.102, 0.431, 21.588], [9.955, 9.756, 19.913], [6.364, 9.526, 22.067], [6.203, 8.49, 18.141], [1.614, 10.075, 14.484], [7.944, 4.289, 17.826], [6.293, 9.044, 16.098], [2.527, 7.392, 16.348], [6.482, 5.255, 16.249], [4.759, 5.859, 15.642], [6.743, 6.646, 12.302], [4.137, 8.83, 14.21], [8.71, 6.864, 12.141], [9.406, 0.376, 13.563], [4.056, 0.37, 12.669], [2.457, 5.117, 14.197], [9.705, 1.701, 19.392], [10.37, 10.258, 15.042], [4.562, 2.021, 17.871], [8.687, 8.3, 13.063], [9.995, 4.023, 15.968], [4.588, 2.428, 16.076], [4.81, 4.583, 18.097], [2.913, 5.622, 15.938], [4.307, 7.399, 18.485], [9.319, 4.246, 14.187], [10.111, 1.147, 16.204], [5.545, 9.939, 14.684], [1.081, 2.516, 18.084], [2.886, 9.729, 13.348]]}, "run_times": ["melt and quench of 2 cells with the learned potential PET-MAD, 64 runs (170 atoms): 2,141 to 6,332 s each on 4 vCPUs (AMD EPYC, Intel Xeon).", "r²SCAN relaxation, 128 runs (170 atoms): 119 to 1,205 s each on 16 vCPUs (AMD EPYC, Intel Xeon).", "HSE06 single point, 4 runs (170 atoms): 407 to 812 s each on 16 vCPUs (AMD EPYC)."]}